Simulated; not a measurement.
{"formula": "NaAg3Cl6", "space_group": "Cmmm", "property": "Bader charges", "method": {"name": "r²SCAN+rVV10, with Bader's analysis of the density", "program": "our DFT code", "known_error": "In our tests on over 100 crystals, our DFT code's and VASP's mean charges of an element differed by 0.01 e in the median, and by about 0.3 e at most, in perchlorates, where our DFT code's match a calculation with all the electrons."}, "notes": ["Sites are numbered by element in the order of the structure's list, and are given only where an element's atoms differ by 0.05 e or more.", "A Bader charge is not an oxidation state: in a salt it's usually smaller, and in an alloy it also counts how the atoms share the space.", "Our own script averages the atoms' charges, and gives any maximum of the density on a bond between two like atoms of a non-metal or metalloid to those atoms.", "Electrons between the atoms, as in an electride, count as an atom's unless the density has a maximum there."], "caution": "The crystal's structure or ground state is in some doubt; see the notes after the results.", "structure": {"cell": {"a": 9.134, "b": 13.259, "c": 3.991}, "sites": [["Na", "2a", 0, 0, 0], ["Ag", "2b", 0.5, 0, 0], ["Ag", "4f", 0.25, 0.25, 0.5], ["Cl", "4j", 0, 0.1601, 0.5], ["Cl", "8p", 0.189, 0.3759, 0]], "relaxed_in": "r²SCAN+rVV10", "starting_structure": "a calculated one from the Open Quantum Materials Database"}, "values": {"mean_charges_e": {"Na": 0.9, "Ag": 0.76, "Cl": -0.53}, "charges_of_unlike_sites_e": {"Cl1": -0.61, "Cl2": -0.49}, "mean_basin_volumes_Å3": {"Na": 10.6, "Ag": 18.9, "Cl": 28.9}}, "ground_state": {"method": "r²SCAN+rVV10", "program": "our DFT code", "energy_above_hull_meV_per_atom": 41, "magnetic_order": "none"}, "notes_on_the_results": {"notes": ["The remaining notes are on the crystal's structure and ground state.", "By the formula's charges, there are holes on its Ag or its anions, which r²SCAN+rVV10 may spread too far. So the real crystal may have moments or a gap, as most other salts with such holes do in our calculations."]}, "run_times": {"this_property": ["Our DFT code, r²SCAN+rVV10 single point with Bader charges (10 atoms, 360 k-points): 8 s on 16 vCPUs (AMD EPYC)."]}}